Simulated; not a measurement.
{"formula": "AgIn2AsTe2", "space_group": "I-4m2", "property": "Seebeck coefficient against doping and temperature", "of": {"carriers": "holes"}, "method": {"name": "Boltzmann equation at a constant relaxation time, on HSE06's bands with spin–orbit coupling, as our own script fitted them to its levels and r²SCAN's", "program": "The DFT code and BoltzTraP2 26.3.1", "known_error": "In our tests on five undoped semimetals at 300 K, it had the wrong sign in two, and missed the measured coefficients by 8 to 79 μV/K, while it gave another, Fe₂VAl, a false gap of about 1 eV. In later tests with the DFT code on ScAs and WSi₂, whose bands overlap by over 1 eV, it had the right signs, and missed their small coefficients by up to 7 μV/K. In our tests on 16 doped crystals with gaps under 1 eV in r²SCAN, it missed 66 measured coefficients by 20 μV/K in the median, and nine in ten by under 70. Our checks add no k-points between the lines that a note describes, so a value can occasionally be off by several times what they show, above all where many bands cross near an edge, as in a supercell."}, "notes": ["The undoped values hang on the gap, and the coefficient above all on the assumption that electrons and holes have the same relaxation time. At 300 K they hold only for a perfect crystal, since a real one's defects can outnumber so few carriers.", "Each mass is that of one parabolic band with as many holes and the same conductivity or Seebeck coefficient. Those are of the holes alone, and count the undoped crystal's own among them.", "The values without an axis are for grains of all orientations side by side.", "While one sign of carrier conducts, the coefficient depends on how the relaxation time changes with energy, and not on its length. The second set of values has scattering in proportion to the density of states, which in doped crystals missed measurements by more, nearly always falling short, and sometimes had the wrong sign.", "Doping only moves the Fermi level in the static crystal's bands, which is crude at 10²¹ per cm³. Phonon drag and polarons are left out, and whether the crystal can be so doped or so heated isn't calculated.", "The remaining notes are on the crystal's structure and ground state.", "r²SCAN+rVV10 puts Cu's and Ag's filled d levels too high, so such a compound's gap is typically 0.6 to 1.1 eV too narrow, and can close.", "With spin–orbit coupling a gap in r²SCAN+rVV10 is usually too narrow, so it needn't be nearer the real one than the gap without."], "caution": "Some of these results are doubtful; see the notes after them.", "structure": {"cell": {"a": 4.424, "c": 19.355}, "sites": [["Ag", "2a", 0, 0, 0], ["In", "4e", 0, 0, 0.326], ["As", "2c", 0, 0.5, 0.25], ["Te", "4f", 0, 0.5, 0.585]], "relaxed_in": "r²SCAN+rVV10", "starting_structure": "a calculated one, made by putting other elements into a structure from the Materials Project or the Crystallography Open Database and relaxing it with the learned potential PET-OMat"}, "values": {"net_doping_per_cm3": [1e+18, 1e+19, 1e+20, 1e+21], "seebeck_coefficient_microvolt_per_K": {"300 K": [354, 198, 99, 41], "600 K": [354, 332, 175, 78], "900 K": [-87, 339, 237, 108]}, "seebeck_coefficient_with_scattering_by_density_of_states_microvolt_per_K": {"300 K": [231, 71, 43, -16], "600 K": [-286, 152, 77, 4], "900 K": [-215, -207, 91, 30]}, "seebeck_coefficient_by_axis_microvolt_per_K": {"a": {"300 K": [342, 191, 99, 49], "600 K": [362, 331, 179, 92], "900 K": [-70, 351, 247, 122]}, "c": {"300 K": [null, 220, 100, 8], "600 K": [335, 335, 166, 21], "900 K": [-128, 303, 207, 40]}}, "conductivity_over_relaxation_time_1e18_per_ohm_m_s": {"300 K": [0.079, 0.66, 5.2, 38], "600 K": [0.069, 0.55, 4.9, 36], "900 K": [0.34, 0.53, 4.5, 34]}, "conductivity_over_relaxation_time_by_axis_1e18_per_ohm_m_s": {"a": {"300 K": [0.093, 0.74, 5.6, 45], "600 K": [0.076, 0.6, 5.4, 44], "900 K": [0.35, 0.59, 5.0, 42]}, "c": {"300 K": [null, 0.5, 4.5, 25], "600 K": [0.056, 0.44, 4.1, 21], "900 K": [0.3, 0.41, 3.4, 18]}}, "undoped_seebeck_coefficient_microvolt_per_K": {"300 K": -444, "600 K": -238, "900 K": -162}, "undoped_seebeck_coefficient_with_scattering_by_density_of_states_microvolt_per_K": {"300 K": -583, "600 K": -287, "900 K": -187}, "undoped_seebeck_coefficient_by_axis_microvolt_per_K": {"a": {"300 K": -421, "600 K": -229, "900 K": -151}, "c": {"300 K": null, "600 K": -258, "900 K": -186}}, "undoped_conductivity_over_relaxation_time_1e18_per_ohm_m_s": {"300 K": 0.00089, "600 K": 0.076, "900 K": 0.42}, "undoped_conductivity_over_relaxation_time_by_axis_1e18_per_ohm_m_s": {"a": {"300 K": 0.00095, "600 K": 0.079, "900 K": 0.44}, "c": {"300 K": null, "600 K": 0.07, "900 K": 0.39}}, "undoped_carriers_of_each_sign_per_cm3": {"300 K": 1500000000000000.0, "600 K": 1.6e+17, "900 K": 1.1e+18}, "fermi_level_below_the_valence_band_top_eV": {"300 K": [-0.03, 0.04, 0.15, 0.4], "600 K": [-0.15, -0.03, 0.12, 0.38], "900 K": [-0.27, -0.13, 0.07, 0.35]}, "conductivity_mass_in_electron_masses": {"300 K": [0.35, 0.43, 0.54, 0.74], "600 K": [0.5, 0.51, 0.57, 0.78], "900 K": [0.59, 0.59, 0.63, 0.83]}, "seebeck_mass_in_electron_masses": {"300 K": [0.34, 0.44, 0.77, 1.4], "600 K": [0.63, 0.67, 0.83, 1.4], "900 K": [0.84, 0.86, 0.95, 1.3]}, "highest_power_factor_over_relaxation_time_1e10_W_per_m_K2_s": {"300 K": 6.2, "600 K": 22, "900 K": 40}, "doping_at_that_power_factor_per_cm3": {"300 K": 1e+21, "600 K": 1e+21, "900 K": 1e+21}, "seebeck_coefficient_at_that_power_factor_microvolt_per_K": {"300 K": 41, "600 K": 78, "900 K": 110}, "with_a_coefficient_of_at_least_100_microvolt_per_K": {"highest_power_factor_over_relaxation_time_1e10_W_per_m_K2_s": {"300 K": 5.1, "600 K": 19}, "doping_at_that_power_factor_per_cm3": {"300 K": 1e+20, "600 K": 4e+20}, "seebeck_coefficient_at_that_power_factor_microvolt_per_K": {"300 K": 101, "600 K": 101}}, "gap_of_these_bands_eV": 0.34}, "ground_state": {"method": "r²SCAN+rVV10", "program": "dft", "energy_above_hull_meV_per_atom": 12, "magnetic_order": "none"}, "notes_on_the_results": {"notes": ["The bands are r²SCAN's, corrected by a fit to HSE06's own levels at 55 k-points. Near the edges the fit misses a point that is left out of it by about 8 meV, on average.", "The bands have a gap of 0.34 eV, against a gap of 0.02 eV in r²SCAN with spin–orbit coupling.", "Within 0.3 eV of their top, the valence bands have maxima at Γ (one valley) and at Γ (one valley, 0.13 eV lower).", "The sums count the calculated bands' states within 1.2 eV of the band edges, with BoltzTraP2's limit on the Fermi function's argument (fd._FD_XMAX) set to 60. For the second set, our script finds the mean squared velocity at each energy in bins of 0.005 meV, on up to eight randomly shifted k-meshes.", "BoltzTraP2 interpolated the bands from 333 k-points that symmetry leaves distinct, and misses further points near the edges by about 3 meV. The crystal's lattice planes lie up to 9.7 Å apart, so each k-point near a band edge was put on a line of 12 across the zone, at right angles to those planes. As a check, the sums were repeated with lines of half as many, and with a Fourier series that is smoother from one line to the next, each time with other random shifts. That changes the given tables of Seebeck coefficients and conductivities by 3% or less, with a coefficient's size taken as at least 86 μV/K and at most 500. Any that it changes by over 5%, or doesn't give, is null, as is an axis's coefficient wherever its conductivity is. So is any mass or power factor that rests on one, or itself changes by over 10%, or whose best doping isn't settled.", "The undoped crystal's own electrons and holes change the coefficient by 10 μV/K or more up to 10¹⁸ per cm³ at 600 K and up to 10¹⁹ at 900 K, and the second set's often at heavier doping and lower temperature too. Those values, of which some even have their sign reversed, hang on the gap, and on giving electrons and holes the same relaxation time.", "The highest power factor is sought among the dopings of 10¹⁷ to 10²¹ per cm³ that give the coefficient the carriers' own sign, and leave the Fermi level within 0.5 eV of the gap. At 300 and 600 K it is still rising at one of those limits. At 300 and 600 K its coefficient is under 100 μV/K in size, so the carriers' own conduction of heat would leave a poor thermoelectric."]}, "run_times": {"this_property": ["r²SCAN single point, 2 runs (6 atoms): 6 s (75 k-points) and 11 s (243 k-points) on 4 vCPUs (Intel Xeon 6975P-C).", "r²SCAN single point with band energies, 4 runs (6 atoms, 147 k-points): from 6 s (bands at 10 k-points) to 11 s (bands at 65 k-points) on 4 vCPUs, summing to 34 s.", "r²SCAN+SOC single point with band energies, 5 runs (6 atoms, 100 k-points): from 21 s (bands at 30 k-points) to 38 s (bands at 99 k-points) on 16 vCPUs, summing to 2.4 min.", "r²SCAN+SOC single point with band energies, 2 runs (6 atoms, 100 k-points): 34 s (bands at 6 k-points) and 39 s (bands at 15 k-points) on 4 vCPUs (AMD EPYC).", "Gaussian-process model of a hybrid's correction to the bands, 4 runs: 1 to 2 s each on 4 vCPUs (AMD EPYC), summing to 7 s.", "HSE06+SOC single point with band energies, 3 runs (6 atoms, 25 k-points, light settings): from 2.3 min (bands at 15 k-points) to 3.1 min (bands at 19 k-points) on 16 vCPUs (AMD EPYC), summing to 7.8 min.", "BoltzTraP2, band interpolation and Boltzmann transport, 3 runs (6 atoms, 8 bands): from 18 s (268 irreducible k-points) to 20 s (333 irreducible k-points) on 4 vCPUs (AMD EPYC), summing to 56 s.", "BoltzTraP2, band interpolation and search for valleys (6 atoms, 8 bands, 141 irreducible k-points): 10 s on 4 vCPUs (AMD EPYC).", "Together these used 2.9 vCPU-hours."]}}